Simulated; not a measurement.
{"formula": "SnGe", "space_group": "P6_3mc", "property": "surface energy and work function", "of": {"face": "(1 0 -1 1)", "terminations": ["half a plane of Sn, with Sn at 0.55 Å and Ge at 1.24 Å beneath it as cut", "half a plane of Sn, with Ge at 1.52 Å beneath it as cut"]}, "method": {"name": "r²SCAN on a slab", "program": "dft", "known_error": "In our r²SCAN tests, work functions were 0.2 eV too low on average and up to 0.7 (37 faces of 16 crystals), and five elements' mean surface energies within 21% of measurement; compounds' are untested."}, "notes": ["The surface stress is rough: in our test on one face of a metal, it went from 0.8 to 1.9 N/m with the mesh and the thickness.", "The cut leaves half of one plane on each side, and a face that ends in a whole plane can have very different values.", "The cut breaks 8.6 Sn–Ge (2.65 to 2.66 Å) bonds per nm², for the two new faces together.", "The slab's two sides differ, so its energy and stress are their means, and any pair of numbers is in the order of the terminations.", "The slab is bare and stoichiometric. A learned potential (PET-OMat) chose its cut and starting positions, from which r²SCAN relaxed it, with its middle held. A reconstruction may have been missed, and no other thickness was tried.", "The values leave out spin–orbit coupling.", "The remaining notes are on the crystal's structure and ground state.", "r²SCAN puts grey tin, the reference for Sn, about 0.1 eV per atom too far below white tin, the metal (against the real difference in Mehl et al., arXiv:2010.07168). So a metal's formation energy can be about 0.1 eV too high for each Sn atom, as our fit to measured intermetallics also finds, with a wide scatter. That changes its energy above the hull only where elemental Sn is a competing phase."], "caution": "Some of these results are doubtful; see the notes after them.", "values": {"mean_surface_energy_J_per_m2": 0.9, "work_function_eV": [4.02, 4.26], "mean_tensile_surface_stress_averaged_over_directions_N_per_m": 0.9, "outer_atoms_move_out_from_slab_middle_A": [{"Sn": -0.31}, {"Sn": -0.54}]}, "structure": {"cell": {"a": 4.318, "c": 7.121}, "sites": [["Sn", "2b", "1/3", "2/3", 0], ["Ge", "2b", "1/3", "2/3", 0.3742]], "relaxed_in": "r²SCAN", "starting_structure": "a calculated one from the Alexandria database", "slab": {"atoms": 40, "thickness_A": 16.6, "surface_cell": {"a": 8.33, "b": 8.64, "gamma": 105.0}}}, "ground_state": {"method": "r²SCAN", "program": "dft", "energy_above_hull_meV_per_atom": 46, "magnetic_order": "none"}, "notes_on_the_results": {"notes": ["Relaxing forms new Ge–Ge bonds of 2.51 Å.", "It moves Sn atoms by up to 2.8 Å, so the values are of a face that has rearranged, and may no longer end as it was cut.", "Another cut of this face gives 0.91 J/m², as the mean of its two sides.", "The remaining notes are on the crystal's structure and ground state.", "Another structure of this formula, one built by analogy with a form of GeSi, in space group F-43m, lies 16 meV per atom below the crystal.", "The ground state's bands, in r²SCAN, touch or overlap only slightly, and that functional can close a real gap."]}, "run_times": {"this_property": ["The learned potential PET-OMat, first guess at the structure, which DFT may not use (4 atoms): 6 s on 4 vCPUs (AMD EPYC).", "The learned potential PET-OMat, screening and relaxations of candidate slabs, 3 runs (at most 112 atoms): from 50 s (1 face) to 2.7 min (12 faces) on 16 vCPUs (AMD EPYC), summing to 5.1 min.", "r²SCAN relaxation in a fixed cell, 3 runs (cell with vacuum): from 22 s (16 atoms, 54 k-points, 5 steps) to 5.2 min (40 atoms, 25 k-points, 9 steps) on 16 vCPUs, summing to 7.2 min.", "r²SCAN relaxation in a fixed cell (8 atoms, 81 k-points, cell with vacuum, 4 steps): 22 s on 4 vCPUs (Intel Xeon).", "r²SCAN single point, 4 runs: from 42 s (16 atoms, 104 k-points, cell with vacuum) to 4.2 min (40 atoms, 49 k-points, cell with vacuum) on 16 vCPUs (Intel Xeon), summing to 8.2 min.", "r²SCAN single point, 4 runs: from 18 s (4 atoms, 1,690 k-points) to 2.6 min (4 atoms, 1,820 k-points) on 4 vCPUs (Intel Xeon), summing to 4.4 min.", "Together these used 5.8 vCPU-hours.", "These runs were for 4 cuts of its faces together."]}}